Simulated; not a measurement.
{"formula": "Zr2AtBr5", "space_group": "Amm2", "property": "refractive index and optical absorption", "method": {"name": "r²SCAN with spin–orbit coupling, by independent particles, with the shift that would give HSE06's gap without the coupling, and without excitons, local fields or phonons", "program": "dft", "known_error": "In our tests it missed 15 measured gaps of compounds of Tl, Pb or Bi by 0.4 eV on average, mostly too low, and eight refractive indices were 4% too high."}, "notes": ["Each transition is smeared by 0.1 eV, which limits how well an onset is placed.", "The remaining notes are on the crystal's structure and ground state.", "Nearly all the compounds of At from which the hull is built are copies of like elements' compounds, so a missing competing phase is likelier than usual.", "Spin–orbit coupling, left out unless a result names it, is strong in At. In our r²SCAN tests it raised four astatides' formation energies by 0.2 eV per At atom, lowered KAtF₄'s by as much, and narrowed the astatides' gaps by up to 0.9 eV."], "caution": "Some of these results are doubtful; see the notes after them.", "structure": {"cell": {"a": 6.309, "b": 11.714, "c": 7.123}, "sites": [["Zr", "4c", 0.2629, 0, 0], ["At", "2a", 0, 0, 0.3512], ["Br", "2b", 0.5, 0, 0.6854], ["Br", "4d", 0, 0.1585, 0.8453], ["Br", "4e", 0.5, 0.168, 0.1443]], "relaxed_in": "r²SCAN+rVV10", "starting_structure": "a guess, made by putting other elements into another crystal's structure, with its cell estimated from like compounds, by learned potentials and a fit to DFT's volumes"}, "values": {"refractive_index_at_long_wavelengths": 2.77, "electronic_permittivity": 8.49, "refractive_index_at_589_nm": 1.83, "refractive_index_at_589_nm_by_polarisation": {"along a": 1.08, "along b": 2.12, "along c": 2.29}, "birefringence_at_long_wavelengths": 1.997, "birefringence_at_589_nm": 1.212, "abbe_number": null, "onset_of_direct_absorption_at_1_per_μm_eV": 1.02, "onset_above_band_gap_eV": 0.22, "onset_of_direct_absorption_at_10_per_μm_eV": 1.21, "direct_absorption_at_589_nm_per_μm": 13, "efficiency_of_an_ideal_solar_cell_0.5_μm_thick_by_direct_absorption_percent": 21.9}, "ground_state": {"method": "r²SCAN+rVV10", "program": "dft", "energy_above_hull_meV_per_atom": 7, "magnetic_order": "none"}, "notes_on_the_results": {"notes": ["Every transition is moved up by 0.57 eV, which without the coupling would make the least direct gap 1.03 eV, as in HSE06. The coupling narrows r²SCAN's least direct gap by 0.02 eV, to 0.45 eV, which the shift makes 1.02 eV. It narrows r²SCAN's band gap by 0.01 eV, and the same change turns the 0.81 eV in HSE06 into 0.80 eV.", "The absorption at 589 nm is rough: near that height above the edge, a sum on this k-mesh without the coupling is up to 40% off the converged absorption. The absorption that is given below without the coupling is the converged one.", "Some polarisation reaches 1 per μm at 1.02 eV, and at 2.99 eV all of them do, a spread of 1.98 eV. By axis, it is first reached at 1.02 eV along a, 2.99 eV along b and 2.70 eV along c.", "Up to 8 eV, the mean ε₂, smoothed by 0.1 eV, has 5 peaks, of which the lowest in energy and the most prominent are 14 at 1.3 eV, 2.2 at 3.7 eV, 4.7 at 5.0 eV and 5.4 at 7.8 eV.", "Light of 589 nm lies above the direct gap, so the index there is the real part of a complex one, which we haven't tested and which can change fast with the wavelength. The mean index doesn't rise from 656 nm to 486, where it is 1.76 and 1.56, so it has no Abbe number.", "The mean indices, the absorption, its onsets and the efficiency are from n and k averaged over the three principal polarisations, whose permittivities are the eigenvalues of the complex tensor. The electronic permittivity is the mean of those eigenvalues in the static limit, and so needn't be the mean index squared. At 589 nm the three polarisations have indices of 1.08, 2.12 and 2.29, and coefficients 4πk/λ of 38, 0.45 and 0.54 per μm. Where the polarisations differ much, a real film or powder can be far from their mean, depending on its grains' size and orientation. Strong transitions at lower photon energies push at least one polarisation's ε₁ near or below zero there. Local fields and those transitions' lifetimes would move and weaken that resonance, so the values at this wavelength are only rough.", "Sunlight (AM1.5G) offers 54.6 mA/cm² above the band gap of 0.80 eV, of which a film 500 nm thick on a mirror, with no reflection at its front, absorbs 46.6 by direct transitions. With only the radiative loss of a perfect absorber with that gap, a film's efficiency would be 21.9%. That is as uncertain as the absorption near the edge.", "Without the coupling, by the same functional and shift, absorption would reach 1 per μm at 1.10 eV, which is 0.29 eV above its band gap of 0.81 eV; the spread between polarisations would be 2.07 eV; at 589 nm the absorption would be 20 per μm and the index 1.78; a film's efficiency would be 21.3%.", "Local fields would lower the index and the absorption most for light polarised perpendicular to its chains. The shift exceeds the unshifted direct gap with the coupling, so the strength of the absorption near the edge is uncertain. The coupling could be strong enough here to have inverted the bands, which this crystal's symmetry wouldn't show. If it has, this isn't an ordinary insulator's spectrum.", "The onsets share the error of HSE06's gap. In our tests on 27 semiconductors to which it gave under 1 eV, HSE06 missed the measured gap by 0.2 eV on average.", "The remaining notes are on the crystal's structure and ground state.", "In r²SCAN+rVV10, a gap as narrow as this crystal's is often half the real one, or less."]}, "run_times": {"this_property": ["r²SCAN single point, 2 runs (8 atoms): 5 s (36 k-points) and 11 s (160 k-points) on 4 vCPUs (AMD EPYC).", "r²SCAN single point with band energies (8 atoms, 96 k-points, bands at 101 k-points): 13 s on 16 vCPUs (Intel Xeon).", "r²SCAN single point with band energies (8 atoms, 96 k-points, bands at 40 k-points): 17 s on 4 vCPUs (AMD EPYC).", "HSE06 single point with band energies, 2 runs (8 atoms, 64 k-points): 25 s (bands at 1 k-point) and 55 s (bands at 3 k-points) on 16 vCPUs (Intel Xeon).", "r²SCAN+SOC single point with band energies (8 atoms, 72 k-points, with a search for the band edges over many further k-points): 3.5 min on 16 vCPUs (Intel Xeon).", "r²SCAN+SOC ground state and band symmetries (8 atoms, 4×4×4 k-mesh): 44 s on 16 vCPUs (Intel Xeon).", "r²SCAN+SOC single point with independent-particle optics (8 atoms, 126 k-points, 3,402-point k-mesh for the optics, 112 empty bands): 20 min on 32 vCPUs (Intel Xeon).", "r²SCAN single point with independent-particle optics (8 atoms, 126 k-points, 3,402-point k-mesh for the optics, 56 empty bands): 4.0 min on 16 vCPUs (Intel Xeon).", "r²SCAN single point with independent-particle optics (8 atoms, 120 k-points, 56 empty bands, k·p interpolation between the k-points): 8.3 min on 4 vCPUs (AMD EPYC).", "Together these used 14 vCPU-hours."]}}